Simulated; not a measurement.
{"formula": "AlAs", "space_group": "F-43m", "property": "point defect", "of": {"defect": "As vacancy"}, "method": {"name": "DD-RSH-CAM supercell at one k-point, with the atoms relaxed from where r²SCAN left them after a search in PBEsol, and corrected for its size", "program": "VASP 6.6.1, with our DFT code for the band gap and the permittivities, and pydefect 0.10.1 for the correction", "known_error": "Seven anion vacancies' levels were 0.2 eV from measured ones on average; those tests had no relaxation in the hybrid."}, "notes": ["Only the nearest neighbours are listed, so longer bonds may be left out.", "The remaining notes are on the crystal's structure and ground state.", "The gap in r²SCAN is typically 20 to 30% too narrow, by our tests."], "caution": "Some of these results are doubtful; see the notes after them.", "values": {"host_band_gap_eV": 2.25, "stable_charges": [2, 1, 0, -1], "transition_levels": [{"charges": "+2/+1", "above_valence_band_eV": 0.43, "below_conduction_band_eV": 1.81}, {"charges": "+1/0", "above_valence_band_eV": 1.59, "below_conduction_band_eV": 0.65}, {"charges": "0/-1", "above_valence_band_eV": 1.67, "below_conduction_band_eV": 0.57}], "capture_of_a_carrier": {"charge_before": 0, "captures": "hole", "zero_phonon_line_eV": 1.59, "relaxation_energy_eV": 0.4, "mean_phonon_energy_meV": 26, "huang_rhys_factor": 15.1, "classical_barrier_to_nonradiative_capture_eV": 0.89, "emission_peak_if_radiative_eV": 1.19, "emission_width_at_300_K_eV": 0.35}}, "structure": {"cell": {"a": 5.678}, "sites": [["Al", "4a", 0, 0, 0], ["As", "4c", 0.25, 0.25, 0.25]], "relaxed_in": "r²SCAN", "starting_structure": "a measured one from the Crystallography Open Database"}, "ground_state": {"method": "r²SCAN", "program": "our DFT code", "energy_above_hull_meV_per_atom": 0, "magnetic_order": "none"}, "notes_on_the_results": {"notes": ["Charges from +3 to −3 were calculated, in a supercell of 54 atoms whose images lie 12.0 Å apart. There, at one mean-value k-point, away from Γ, VASP relaxed 19 defect structures with PBEsol, and then, with r²SCAN, the best at each charge that the defect held. A relaxation stops, often at its first step in the second functional, once it is predicted to gain under 4 meV more in the first or 8 meV in the second, and that gain is counted. One that runs out of steps may have up to 50 meV left. The size correction (after Kumagai and Oba) uses a static permittivity of 10.2.", "VASP then relaxed the perfect cell and seven of the defect's structures in DD-RSH-CAM, on the same lattice. The perfect cell's atoms hardly moved. The valence-band top is the perfect cell's highest level, moved by r²SCAN's step from its k-point to the true top, and the gap of 2.2 eV is DD-RSH-CAM's by our DFT code. DD-RSH-CAM's share of exact exchange falls from 100% at short range to 12% at long range, which is the inverse of the crystal's electronic permittivity, and is half way between at 0.4 Å.", "With r²SCAN, VASP also ran the states that are stable or nearly so in a larger supercell, of 128 atoms whose images lie 16.1 Å apart, but at a charge of 0, a carrier that was held in the first cell didn't stay localised there. So they all keep the first cell's energies, of which that state's is less sure than usual.", "As the Fermi level rises through the gap, the defect's charge goes from +2 to +1, then 0, then −1. (+2/+1) lies 0.43 eV above the valence-band top and 1.81 eV below the conduction-band bottom. (+1/0) lies 1.59 eV above the valence-band top and 0.65 eV below the conduction-band bottom. (0/−1) lies 1.67 eV above the valence-band top and 0.57 eV below the conduction-band bottom.", "Counting from the valence-band top, the study from r²SCAN's energies, in HSE06's gap of 2.1 eV, has (+2/+1) at 0.23 eV; (+1/0) at 1.26 eV; (0/−1) unsettled at 1.64 eV; (−1/−2) at 2.07 eV. That puts (+2/+1) 1.87 eV, (+1/0) 0.84 eV and (−1/−2) 0.02 eV below HSE06's conduction-band bottom. That study's energy at a charge of 0 isn't plain r²SCAN's, whose self-interaction tends to spread a carrier. The trapped electron's energy is taken from its orbital, as calculated in the same structure without that carrier. Not all of that study's levels are settled.", "At a charge of +2, with one unpaired electron and 52% of the atoms' spin on three Al, its 4 nearest Al (at first 2.46 Å away) move about 0.35 Å outwards. At a charge of +1, its 4 nearest Al (at first 2.46 Å away) move by up to 0.4 Å outwards and 0.1 Å inwards. At a charge of 0, with one unpaired electron and 55% of the atoms' spin on two Al, its 4 nearest Al (at first 2.46 Å away) move by up to 0.3 Å inwards. At a charge of −1, its 4 nearest Al (at first 2.46 Å away) move about 0.35 Å inwards.", "At a charge of −3 it can rearrange, but the best such structure that was found misses being stable by 0.00 eV where it comes nearest: one Al atom nearby moves 2.0 Å, into the empty site, and then has 3 Al at 2.52 to 2.55 Å.", "The defect's own relaxation in DD-RSH-CAM gained 0.01 eV at +2, 0.01 eV at +1, 0.01 eV at 0, 0.01 eV at −1, 0.01 eV at −2 and 0.06 eV at −3. With self-interaction taken out, the study in r²SCAN traps an electron 0.84 eV from the conduction-band bottom, at a charge of 0. Methods can differ by half an eV or more on such a carrier, even on one structure.", "At a charge of 0 the defect can capture a hole from the valence-band top, which frees 1.59 eV. The atoms then move, by 3.8 amu^½ Å in mass-weighted distance, and give 0.40 eV to phonons, so the emission peaks at 1.19 eV. Of that relaxation, 0.04 eV is the correction for the cell's size, mostly for the ions' polarisation beyond it. The motion and its forces are only those within the cell. By the forces that set off that motion, the phonons' mean energy is 26 meV, and so the Huang–Rhys factor is 15. That makes the band 0.24 eV wide at half its height in the cold, and 0.35 eV at 300 K. The two states' parabolas cross 0.89 eV up, which is the classical barrier to capture without light. Any error in DD-RSH-CAM's gap passes into these energies. Stiff modes rule the phonons' mean energy, so the Huang–Rhys factor is a lower bound. This hybrid's light wasn't checked against measurement.", "The charge 0 is stable by only 0.04 eV, which is within this method's error, so it may not be stable at all."]}, "run_times": {"this_property": ["Our DFT code, r²SCAN DFPT permittivity and Born charges with their ground state (2 atoms, 7×7×7 k-mesh, 7×7×7 k-mesh for the density and further k-points of its own for the field's response): 5 s on 4 vCPUs (Intel Xeon 6975P-C).", "Our DFT code, RPA@r²SCAN dielectric matrix at one q-point with its ground state (2 atoms, 2×2×2 k-mesh, 411 empty bands, 150 eV screening cutoff): 2 s on 4 vCPUs (AMD EPYC).", "Our DFT code, DD-RSH-CAM single point (2 atoms, 6×6×6 k-mesh): 5 s on 16 vCPUs (AMD EPYC).", "Our DFT code, DD-RSH-CAM's screened stand-in single point with band energies (2 atoms, 6×6×6 k-mesh, bands at 1 k-point): 7 s on 16 vCPUs (AMD EPYC).", "Our DFT code, r²SCAN single point (2 atoms, 6×6×6 k-mesh): 4 s on 4 vCPUs (AMD EPYC).", "Our DFT code, HSE06 single point with band energies (2 atoms, 6×6×6 k-mesh, bands at 1 k-point): 5 s on 16 vCPUs (AMD EPYC).", "Our DFT code, r²SCAN single point with band energies (2 atoms, 7×7×7 k-mesh, bands at 4 k-points): 5 s on 4 vCPUs (AMD EPYC).", "Our DFT code, r²SCAN DFPT Γ-point phonons, permittivity and Born charges with their ground state (2 atoms, 7×7×7 k-mesh, 7×7×7 k-mesh for the density and further k-points of its own for the field's response): 6 s on 4 vCPUs (AMD EPYC).", "pydefect, finite-size charge corrections, 37 runs: 2 to 3 s each on 4 vCPUs (Intel Xeon), summing to 76 s.", "Its runs, timed or not, include those on the perfect crystal, and the semilocal search for the defect's structures."]}}